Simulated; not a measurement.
{"formula": "YCd4O(BO3)3", "space_group": "Cm", "property": "relaxed structure and ground state", "method": {"name": "vdW-DF-cx", "program": "VASP 6.6.1", "in_general": "The crystal is relaxed with density functional theory in VASP, a plane-wave PAW code, using vdW-DF-cx, a nonlocal van der Waals functional, with spin. DFT starts from a learned potential's guess (PET-MAD or PET-OMat) where that lies near the starting structure, and from the starting structure too where the guess goes far. A few collinear magnetic orders are tried wherever a moment survives, and the relaxation keeps the starting symmetry unless such an order lowers it. All this is at 0 K, for perfectly ordered crystals, without zero-point energy, spin–orbit coupling or a Hubbard U. VASP gives the energies, forces and stresses, and our own optimiser moves the atoms and the cell, with the stress corrected for the finite cutoff."}, "structure": {"cell": {"a": 7.915, "b": 15.711, "c": 3.481, "beta": 99.65}, "sites": [["Y", "2a", 0.0017, 0, -0.0073], ["Cd", "4b", 0.141, 0.3884, 0.3356], ["Cd", "4b", 0.2613, 0.1844, 0.6255], ["B", "2a", 0.3692, 0, 0.7057], ["B", "4b", 0.4522, 0.3038, 0.0848], ["O", "2a", 0.1947, 0, 0.5746], ["O", "2a", 0.8242, 0, 0.4221], ["O", "4b", 0.0888, 0.1408, 0.0608], ["O", "4b", 0.2893, 0.3232, 0.8915], ["O", "4b", 0.4556, 0.0769, 0.7706], ["O", "4b", 0.4793, 0.2331, 0.3206]], "relaxed_in": "vdW-DF-cx", "starting_structure": "a measured one from the Crystallography Open Database", "before_relaxation": {"space_group": "Cm", "cell": {"a": 7.963, "b": 15.793, "c": 3.471, "beta": 100.09}, "sites": [["Y", "2a", 0, 0, 0], ["Cd", "4b", 0.1462, 0.388, 0.3361], ["Cd", "4b", 0.2625, 0.1785, 0.6401], ["B", "2a", 0.374, 0, 0.7052], ["B", "4b", 0.449, 0.302, 0.0752], ["O", "2a", 0.2026, 0, 0.5902], ["O", "2a", 0.8226, 0, 0.4242], ["O", "4b", 0.0844, 0.1422, 0.0782], ["O", "4b", 0.2881, 0.3209, 0.8862], ["O", "4b", 0.4615, 0.0763, 0.7642], ["O", "4b", 0.4723, 0.2302, 0.3012]]}}, "values": {"volume_Å3_per_atom": 11.85, "density_g_per_cm3": 5.69, "formation_energy_eV_per_atom": -2.1, "band_gap_eV": 2.11, "least_direct_gap_eV": 2.24, "magnetic_order": "none"}, "measured": ["Measured at an unlisted temperature: a = 7.963 Å, b = 15.793 Å, c = 3.471 Å and β = 100.09° (Zou et al., Journal of Materials Chemistry, 2012; COD 7208620). The relaxed volume is 0.7% smaller. In the measured cell, the relaxed fractional coordinates put every atom within 0.11 Å of its measured place."], "notes_on_the_results": {"notes": ["Relaxed YCd₄O(BO₃)₃: space group Cm, 18 atoms in the primitive cell, 11.85 Å³ per atom, 5.69 g/cm³", "Neighbours: Y has 6 O at 2.22 to 2.32 Å [YO₆ octahedron, angles 77 to 103°]. Cd1 has 6 O at 2.26 to 2.34 Å [CdO₆ octahedron, angles 78 to 103°]. Cd2 has 7 O at 2.28 to 2.83 Å [1 more O at 2.94 Å]. B1 and B2 have 3 O at 1.38 to 1.40 Å. O1 has 1 B at 1.38 Å and 2 Y at 2.28 and 2.32 Å. O2 has 2 Y at 2.22 and 2.23 Å and 2 Cd at 2.26 Å. O3 has 1 B at 1.40 Å, 2 Cd at 2.30 and 2.31 Å and 1 Y at 2.32 Å. O4 and O5 have 1 B at 1.38 to 1.39 Å and 3 Cd at 2.28 to 2.37 Å. O6 has 1 B at 1.38 Å and 4 Cd (2 at 2.29 to 2.30 and 2 at 2.64 to 2.83 Å). The shortest Cd–B distance is 2.75 Å, Cd–Cd 3.45 Å, Y–Y 3.48 Å and Y–Cd 3.71 Å.", "Formation energy: −2.100 eV per atom, from hcp Y (space group P6_3/mmc), hcp Cd (space group P6_3/mmc), α-rhombohedral B (space group R-3m) and O₂ molecules.", "Magnetism: no moments survive from a start with parallel spins.", "Band gap (vdW-DF-cx): 2.11 eV, indirect, from the zone-boundary point k = (0, 1, 0) to Γ. The least direct gap is 2.24 eV, at Γ. Here k is in the reciprocal axes of the conventional cell."]}, "run_times": {"this_calculation": ["VASP, vdW-DF-cx single point, 2 runs (18 atoms): 91 s (105 k-points) and 5.2 min (24 k-points, spin-polarised, light settings) on 32 vCPUs (Intel Xeon).", "The learned potential PET-OMat, finite-difference Hessian to precondition DFT's relaxation (18 atoms): 11 s on 4 vCPUs (Intel Xeon).", "VASP, vdW-DF-cx relaxation (18 atoms, 24 k-points, 10 steps): 6.1 min on 32 vCPUs (AMD EPYC).", "VASP, vdW-DF-cx single point with band energies (18 atoms, 48 k-points, bands at 107 k-points): 2.4 min on 32 vCPUs (Intel Xeon).", "Together these used 8.1 vCPU-hours."]}}